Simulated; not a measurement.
{"formula": "Ce(AsO4)Cl", "space_group": "C2/m", "property": "refractive index and optical absorption", "method": {"name": "r²SCAN by independent particles, moved to HSE06's gap, without excitons, local fields, phonons or spin–orbit coupling", "program": "dft", "known_error": "In our tests on 54 crystals with direct gaps over 1.2 eV, it missed the refractive index measured below the gap by 3% on average, while Abbe numbers were about a quarter too high, and absorption near the edge was often only half the measured."}, "notes": ["Local fields, which are strong in a molecule or a molecular ion, would lower the index most along its bonds, and can halve the birefringence. r²SCAN misplaces the f levels of Ce, so the transitions from or to them are unreliable.", "The onsets share the error of HSE06's gap. In our three tests on gaps that end in an empty f level, HSE06 without spin–orbit coupling lay 0 to 1.1 eV above the measured optical gap.", "The remaining notes are on the crystal's structure and ground state.", "The gap in r²SCAN is typically 20 to 30% too narrow, by our tests."], "caution": "Some of these results are doubtful; see the notes after them.", "values": {"refractive_index_at_long_wavelengths": 2.1, "electronic_permittivity": 4.39, "refractive_index_at_589_nm": 2.3, "refractive_index_at_589_nm_by_polarisation": {"along b": 2.1, "at 4° from c": 2.31, "nearly perpendicular to the bc plane": 2.49}, "birefringence_at_long_wavelengths": 0.25, "birefringence_at_589_nm": 0.396, "abbe_number": null, "onset_of_direct_absorption_at_1_per_μm_eV": 2.59, "onset_above_band_gap_eV": 0.15, "onset_of_direct_absorption_at_10_per_μm_eV": 2.74, "direct_absorption_at_589_nm_per_μm": 0, "efficiency_of_an_ideal_solar_cell_0.5_μm_thick_by_direct_absorption_percent": 11.3}, "structure": {"cell": {"a": 10.049, "b": 7.061, "c": 6.727, "beta": 105.72}, "sites": [["Ce", "4i", 0.2353, 0, 0.1406], ["As", "4i", 0.3635, 0, 0.7305], ["O", "4i", 0.2808, 0, 0.4797], ["O", "4i", 0.4656, 0, 0.2295], ["O", "8j", 0.1906, 0.3172, 0.1449], ["Cl", "4i", 0.0198, 0, 0.77]], "relaxed_in": "r²SCAN", "starting_structure": "a calculated one from the Alexandria database"}, "ground_state": {"method": "r²SCAN", "program": "dft", "energy_above_hull_meV_per_atom": 0, "magnetic_order": "none"}, "notes_on_the_results": {"notes": ["Every transition is moved up by 1.08 eV, which makes the least direct gap 2.44 eV, as in HSE06. That is also its band gap.", "The transition across r²SCAN's least direct gap, at Γ, is forbidden or nearly so: its Kane energy 2|p|²/m is under 0.01 eV. No transition at that point up to 3.0 eV higher has a mean Kane energy of 1 eV.", "Some polarisation reaches 1 per μm at 2.49 eV, and at 2.62 eV all of them do, a spread of 0.13 eV. The first polarisation lies along b and the last along b, 0° apart. In between, the strongest absorption falls back to 0.90 per μm, at 2.57 eV.", "Up to 9 eV, the mean ε₂, smoothed by 0.1 eV, has a peak of 4.5 at 3.3 eV.", "The mean index rises by 0.3390 from 656 to 486 nm, for an Abbe number of 3.9, which doesn't count, since the crystal absorbs at or near those wavelengths.", "Sunlight (AM1.5G) offers 7.0 mA/cm² above the band gap of 2.44 eV, of which a film 500 nm thick on a mirror, with no reflection at its front, absorbs 5.8. With only the radiative loss of a perfect absorber with that gap, a film's efficiency would be 11.3%.", "Spin–orbit coupling, which is left out, narrows the least direct gap by 0.10 eV, and may move the onsets by as much."]}, "run_times": {"this_property": ["HSE06 single point with band energies (14 atoms, 75 k-points, bands at 9 k-points): 2.9 min on 16 vCPUs (Intel Xeon).", "r²SCAN single point with independent-particle optics (14 atoms, 72 k-points, 130 bands, k·p interpolation between the k-points): 94 s on 4 vCPUs (Intel Xeon).", "r²SCAN single point with independent-particle optics (14 atoms, 72 k-points, 1 k-point for the optics, 44 empty bands): 30 s on 4 vCPUs (Intel Xeon).", "Together these used 54 vCPU-minutes."]}}